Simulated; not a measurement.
{"title": "Dissociative adsorption, on bare Cu(111): Cu(acac)₂ dissociates at its bond to acac", "sort": "dissociative adsorption", "process": "Steps of this sort occur in chemical vapour and atomic layer deposition. These molecules and this surface are one of many combinations that were calculated for comparison, and need not be a working process.", "equation": "Cu(acac)₂ → Cu(acac)* + acac*", "notation": "A star marks what is bound to the surface. acac is acetylacetonato.", "surface": "bare Cu(111)", "molecules": ["Cu(acac)₂, bis(acetylacetonato)copper"], "series": [{"series": "on several surfaces: Cu(acac)₂ dissociates at its bond to acac", "what_changes": "the surface", "here": "bare Cu(111)"}], "method": {"slab": "The slab was cut from the bulk crystal, with 4 atomic layers. The lowest 2 are held at the bulk's places. The cell has r²SCAN+rVV10's own lattice constants. For this record DFT relaxed all but the 32 held atoms of the slab's 64 (Cu₆₄), in a periodic cell of 10.07 by 10.07 Å at 120° (0.88 nm²) that is 25 Å high.", "dft": "Plane-wave PAW DFT in our DFT code, with a cutoff of 540 eV (around which the plane waves fade out), a 4×4 mesh of k-points shifted from Γ by 0.5 and 0.5 of a step, Gaussian smearing of 0.2 eV and a dipole correction. Each gas is one molecule in a box, at the same cutoff. Structures were converged on r²SCAN+rVV10's own forces, to 0.03 eV/Å unless a doubt says otherwise, by our optimiser, in which a learned potential only chooses the next point. Each energy is then a single point with a search for lower electronic states, magnetic ones included. The values in rev-vdW-DF2 and RPBE are such single points on r²SCAN+rVV10's structures, and not those methods' own minima or saddles. RPBE has no dispersion term, so can put a state that dispersion binds, as it does a large adsorbed molecule, far too high.", "search": "Paths were searched with the potential PET-MAD (PET-MAD-S 1.6, learned from r²SCAN without spin), with D3(BJ) added. From 4 choices of reacting atoms it relaxed 224 poses with the bonds half made, tried to climb from 32 of them to saddles, and drove the bonds from 20 other starts, and found 16 paths, repeats included. The choices were of these sorts: over one Cu atom; with the molecule's Cu brought to a Cu atom bonded to nine Cu, and its O to a Cu atom bonded to nine Cu. A second learned potential made 160 further searches for saddles and relaxed 200 poses of the adsorbed gas. The path that is given began as the second potential's proposal. 8 of the lowest paths were then tried in DFT. The record gives one that runs downhill from the gas if there is one, and otherwise the lowest, preferring those without side reactions. Each saddle has a negative curvature in DFT, and was followed down on both sides. A lower path, or another reaction altogether, may exist. Any barrier between the gas and the path's start wasn't searched for in DFT."}, "known_errors": ["This sort of step missed our check against measurements. Against 10 barriers from the gas to the dissociation of H₂, CH₄ and NH₃ on elemental metals, derived from experiments, r²SCAN+rVV10 was off by 0.34 eV on average (55% of their mean size), and too low in 9. Of 24 differences over 0.3 eV between those cases, r²SCAN+rVV10 had the right sign in 24, and was off by 0.26 eV (35%) on average. Most of the references are for a rigid face, where ours relaxes. That of H₂ on Ru is on the way in from the gas, where ours is a later saddle. No precursor was checked.", "In 97 random steps of this kind, searched with one potential, a second search with twice the tries found a path more than 0.1 eV lower, or one with no barrier, in 16, where barriers averaged 0.9 eV. Three slower ones hadn't ended, and neither search can find a mechanism that wasn't among its routes.", "On our structures, mostly of non-metals, VASP's single points repeated 133 of r²SCAN+rVV10's barriers to 0.008 eV on average (1% of their mean size), and 159 reaction energies to 0.012 eV (1%). A finer k-mesh moved such values by under 0.01 eV on average (under 1%), and by 0.17 eV at most.", "Energies are electronic ones, extrapolated to no smearing, with no zero-point, thermal or entropy terms and no spin–orbit coupling. They hold for this slab and coverage, and the slab's size wasn't varied for this case."], "doubts": ["Some of these results are doubtful; see the notes after them."], "reacting_bonds": {"site_and_mechanism": "with the molecule's Cu brought to a Cu atom bonded to nine Cu, and its O to a Cu atom bonded to nine Cu", "bonds_to_break": ["Cu65–O68", "Cu65–O72"], "pairs_that_the_search_drew_together": ["Cu65–Cu60", "O68–Cu59"]}, "outcome": "Two saddles were found on the path.", "values": [{"quantity": "barrier", "definition": "The energy of saddle 1 less that of the adsorbed complex. It's the path's largest rise from a minimum to a later saddle. The path itself starts 0.11 eV above the latter, and no barrier between those two was calculated.", "eV": null}, {"quantity": "saddle's energy from the gas", "definition": "The energy of saddle 1 less that of the reactants apart. It's negative where the saddle lies below the gas's level.", "eV": {"r²SCAN+rVV10": -1.72, "rev-vdW-DF2": -1.27, "RPBE": 1.37}, "agreement": "The slab's 2 methods with dispersion agree on the sign, and span 0.45 eV, or 26% of r²SCAN+rVV10's value. RPBE, without dispersion, has the opposite sign to r²SCAN+rVV10."}, {"quantity": "reverse barrier", "definition": "The energy of saddle 1 less that of the path's end. It's the largest such rise on the way back from the path's end.", "eV": null}, {"quantity": "largest rise", "definition": "Each method's own largest rise from one state to a later one, between the reactants and the products, among the states that it calculated. In r²SCAN+rVV10 it's from the adsorbed complex to saddle 1.", "eV": null}, {"quantity": "adsorption energy", "definition": "The energy of the adsorbed complex less that of the reactants apart. It's negative where the gas binds. The value includes a change in the gas, in which Cu65–O86 parted. Only places near the reacting sites were searched.", "eV": {"r²SCAN+rVV10": -1.91, "rev-vdW-DF2": -1.45, "RPBE": 1.18}, "agreement": "The slab's 2 methods with dispersion agree on the sign, and span 0.46 eV, or 24% of r²SCAN+rVV10's value. RPBE, without dispersion, has the opposite sign to r²SCAN+rVV10."}, {"quantity": "reaction energy", "definition": "The energy of the path's end less that of the reactants apart. It's negative where the step releases energy. The product is the minimum in which this path ends, and may not be the lowest.", "eV": {"r²SCAN+rVV10": -2.29, "rev-vdW-DF2": -1.78, "RPBE": 1.19}, "agreement": "The slab's 2 methods with dispersion agree on the sign, and span 0.51 eV, or 22% of r²SCAN+rVV10's value. RPBE, without dispersion, has the opposite sign to r²SCAN+rVV10."}], "notes": ["Where two minima follow each other on the path, the saddle between them wasn't located. They can differ in conformation or in bonding.", "A separate search over sites and conformers found no product of this equation alone that lies more than 0.05 eV below this path's.", "No rate is given, since the barrier or the vibrations that were calculated don't support one."], "states": {"about": "All of these are r²SCAN+rVV10's, unless a key names another method. An atom's number is its place in the cell, and a bonded neighbour is any atom within about 1.3 times the sum of the covalent radii, which at a saddle can be a mere contact. Energies count from the surface before the step, with any arriving gas far away. An imaginary wavenumber is from DFT's curvature along a direction that the optimiser's model gave, so its size is a lower limit. Stiff vibrations are the harmonic ones above 1300 cm⁻¹, of the atoms around the reacting bonds alone. Atoms' moments are Hirshfeld's. Where a molecule has no bound empty level, its LUMO is a state of its box. A d band's centre is taken from 10 eV below the Fermi level to 5 eV above. The dipole is the whole cell's, and is positive where its positive end is on top.", "in_order": [{"state": "the surface before the step", "is": "a minimum", "bonded_neighbours_Å": {"Cu59": "9 Cu at 2.50 to 2.52", "Cu60": "9 Cu at 2.50 to 2.52"}, "bader_charges_e": {"Cu59": -0.03, "Cu60": -0.03}, "work_function_eV": 4.93, "d_band_centres_from_the_fermi_level_eV": {"Cu59": -2.64, "Cu60": -2.64}, "dipole_e_Å": 0.0}, {"state": "the arriving gas", "is": "a molecule of CuC₁₀H₁₄O₄", "lengths_Å": {"Cu65–O68": 1.91, "Cu65–O72": 1.91}, "stiff_vibrations_per_cm": [1430, 1560], "bonded_neighbours_Å": {"Cu65": "O72 1.91, O82 1.91, O86 1.91, O68 1.91", "O68": "C67 1.27, Cu65 1.91", "O72": "C70 1.27, Cu65 1.91"}, "bader_charges_e": {"Cu65": 1.21, "O68": -1.18, "O72": -1.18}, "moments_muB": {"molecule": 1.0, "Cu65": 0.62}, "homo_lumo_gap_eV": {"r²SCAN+rVV10": 1.88}}, {"state": "the adsorbed complex", "is": "a minimum off the path, the lowest that was found with the gas whole, which may lie at another site", "energy_eV": -1.91, "lengths_Å": {"Cu65–O68": 2.04, "Cu65–O72": 2.1, "Cu65–Cu59": 2.39, "Cu65–Cu60": 2.42}, "stiff_vibrations_per_cm": [1466, 1558], "bonded_neighbours_Å": {"Cu59": "10 Cu at 2.39 to 2.60", "Cu60": "10 Cu at 2.42 to 2.60", "Cu65": "O82 2.02, O68 2.04, O72 2.10, Cu59 2.39, Cu60 2.42, Cu64 2.52", "O68": "C67 1.26, Cu65 2.04", "O72": "C70 1.25, Cu65 2.10"}, "bader_charges_e": {"Cu59": -0.02, "Cu60": -0.01, "Cu65": 0.61, "O68": -1.22, "O72": -1.22, "sum over the atoms from the gas": -0.8}, "work_function_eV": 3.53, "dipole_e_Å": 0.69, "other_bonds_since_the_reactants": "Cu51–O86, Cu55–O86, Cu59–Cu65, Cu61–C69 and Cu64–Cu65 formed, and Cu65–O86 parted"}, {"state": "the path's start", "is": "a minimum", "energy_eV": -1.8, "lengths_Å": {"Cu65–O68": 2.05, "Cu65–O72": 1.97, "Cu65–Cu60": 2.51, "O68–Cu59": 3.52}, "other_bonds_since_the_reactants": "Cu56–C83, Cu59–Cu65 and Cu64–O72 formed"}, {"state": "saddle 1", "is": "a saddle", "energy_eV": -1.72, "lengths_Å": {"Cu65–O68": 1.96, "Cu65–O72": 2.45, "Cu65–Cu60": 2.38, "O68–Cu59": 3.14}, "imaginary_wavenumber_per_cm": 40, "stiff_vibrations_per_cm": [1381, 1555], "bonded_neighbours_Å": {"Cu59": "10 Cu at 2.41 to 2.62", "Cu60": "10 Cu at 2.38 to 2.62", "Cu65": "O68 1.96, O86 2.04, O82 2.16, Cu60 2.38, Cu59 2.41, Cu64 2.73", "O68": "C67 1.26, Cu65 1.96", "O72": "C70 1.28, Cu64 2.01"}, "bader_charges_e": {"Cu59": -0.03, "Cu60": -0.04, "Cu65": 0.73, "O68": -1.22, "O72": -1.22, "sum over the atoms from the gas": -0.69}, "work_function_eV": 3.82, "dipole_e_Å": 0.55, "other_bonds_since_the_reactants": "Cu55–O82, Cu56–C83, Cu64–Cu65 and Cu64–O72 formed"}, {"state": "intermediate 1", "is": "a minimum", "energy_eV": -1.86, "lengths_Å": {"Cu65–O68": 1.95, "Cu65–O72": 3.21, "Cu65–Cu60": 2.36, "O68–Cu59": 3.22}, "other_bonds_since_the_reactants": "Cu49–O72, Cu56–C83, Cu59–Cu65, Cu64–Cu65 and Cu64–O72 formed"}, {"state": "intermediate 2", "is": "a minimum", "energy_eV": -1.87, "lengths_Å": {"Cu65–O68": 2.12, "Cu65–O72": 3.19, "Cu65–Cu60": 2.41, "O68–Cu59": 2.11}, "other_bonds_since_the_reactants": "Cu55–Cu65, Cu56–Cu65, Cu61–O72 and Cu64–O72 formed"}, {"state": "saddle 2", "is": "a saddle", "energy_eV": -1.82, "lengths_Å": {"Cu65–O68": 2.73, "Cu65–O72": 3.51, "Cu65–Cu60": 2.54, "O68–Cu59": 2.02}, "imaginary_wavenumber_per_cm": 37, "stiff_vibrations_per_cm": [1312, 1505], "bonded_neighbours_Å": {"Cu59": "O68 2.02, 9 Cu at 2.50 to 2.59", "Cu60": "O72 2.19, 10 Cu at 2.47 to 2.67", "Cu65": "O86 1.95, O82 1.97, Cu55 2.35, Cu56 2.35, Cu60 2.54", "O68": "C67 1.27, Cu59 2.02", "O72": "C70 1.30, Cu61 2.06, Cu64 2.12, Cu60 2.19"}, "bader_charges_e": {"Cu59": 0.22, "Cu60": 0.17, "Cu65": 0.56, "O68": -1.24, "O72": -1.24, "sum over the atoms from the gas": -0.91}, "work_function_eV": 3.69, "dipole_e_Å": 0.61, "other_bonds_since_the_reactants": "Cu55–Cu65, Cu56–Cu65, Cu61–O72 and Cu64–O72 formed"}, {"state": "the path's end", "is": "a minimum", "energy_eV": -2.29, "lengths_Å": {"Cu65–O68": 3.33, "Cu65–O72": 3.7, "Cu65–Cu60": 2.54, "O68–Cu59": 2.03}, "stiff_vibrations_per_cm": [1408, 1503], "bonded_neighbours_Å": {"Cu59": "O68 2.03, 9 Cu at 2.52 to 2.58", "Cu60": "10 Cu at 2.47 to 2.58", "Cu65": "O86 2.06, O82 2.08, C69 2.15, Cu56 2.38, Cu55 2.47, Cu60 2.54", "O68": "C67 1.27, Cu59 2.03", "O72": "C70 1.26, Cu64 2.02"}, "bader_charges_e": {"Cu59": 0.23, "Cu60": 0.0, "Cu65": 0.53, "O68": -1.23, "O72": -1.24, "sum over the atoms from the gas": -0.86}, "work_function_eV": 3.63, "dipole_e_Å": 0.64, "other_bonds_since_the_reactants": "Cu52–C83, Cu55–Cu65, Cu56–Cu65, Cu64–O72 and Cu65–C69 formed"}]}, "structures": {"about": "Positions in Å of the reacting groups and the atoms that hold them, with the vacuum along +z. The slab is periodic in its plane, so two bonded atoms may be printed a cell apart. The minima and saddles are r²SCAN+rVV10's.", "the path's start": "Cu52 1.24 3.63 12.09; Cu55 5.07 1.43 12.20; Cu56 3.73 3.66 12.32; Cu59 7.56 1.42 12.12; Cu60 6.26 3.64 12.10; Cu61 7.53 5.84 12.12; Cu64 8.80 3.65 12.23; Cu65 6.80 2.49 14.26; C66 9.02 0.42 17.35; C67 8.60 1.45 16.34; O68 7.60 1.19 15.63; C69 9.39 2.63 16.25; C70 9.28 3.60 15.26; C71 10.14 4.82 15.32; O72 8.47 3.54 14.25; H73 9.35 0.88 18.28; H74 8.20 -0.27 17.54; H75 9.87 -0.15 16.95; H76 10.14 2.79 17.01; H77 10.79 4.84 16.19; H78 9.49 5.71 15.32; H79 10.74 4.89 14.40; C80 2.86 1.23 15.18; C81 3.95 2.12 14.67; O82 5.07 1.57 14.44; C83 3.70 3.52 14.57; C84 4.70 4.48 15.01; C85 4.20 5.84 15.42; O86 5.90 4.23 15.16; H87 1.86 1.61 14.95; H88 2.97 0.22 14.79; H89 2.96 1.18 16.27; H90 2.68 3.82 14.78; H91 4.91 6.60 15.09; H92 4.17 5.88 16.51; H93 3.21 6.07 15.02", "saddle 1": "Cu52 1.24 3.62 12.10; Cu55 5.09 1.43 12.23; Cu56 3.73 3.66 12.33; Cu59 7.58 1.41 12.10; Cu60 6.25 3.67 12.04; Cu61 7.53 5.85 12.13; Cu64 8.78 3.60 12.28; Cu65 6.95 2.64 14.07; C66 9.70 0.69 16.70; C67 9.16 1.82 15.87; O68 8.14 1.56 15.18; C69 9.84 3.07 15.93; C70 9.60 4.20 15.16; C71 10.35 5.46 15.46; O72 8.78 4.27 14.18; H73 10.37 1.02 17.49; H74 8.88 0.11 17.12; H75 10.26 0.02 16.04; H76 10.61 3.15 16.69; H77 10.99 5.39 16.34; H78 9.64 6.29 15.58; H79 10.97 5.72 14.59; C80 2.91 1.23 15.21; C81 4.02 2.10 14.69; O82 5.13 1.54 14.44; C83 3.78 3.51 14.56; C84 4.80 4.46 14.94; C85 4.35 5.81 15.41; O86 6.03 4.22 14.96; H87 1.93 1.63 14.96; H88 3.02 0.21 14.84; H89 3.00 1.20 16.30; H90 2.77 3.82 14.82; H91 5.06 6.57 15.07; H92 4.37 5.82 16.51; H93 3.35 6.07 15.07", "saddle 2": "Cu52 1.25 3.65 12.14; Cu55 5.01 1.39 12.04; Cu56 3.72 3.68 12.04; Cu59 7.57 1.42 12.25; Cu60 6.18 3.60 12.21; Cu61 7.53 5.86 12.18; Cu64 8.85 3.62 12.16; Cu65 4.59 2.66 13.96; C66 7.56 0.95 16.39; C67 7.50 2.06 15.37; O68 7.14 1.71 14.20; C69 7.79 3.38 15.77; C70 7.78 4.50 14.95; C71 7.98 5.87 15.51; O72 7.60 4.44 13.67; H73 7.82 1.30 17.39; H74 6.59 0.45 16.42; H75 8.29 0.21 16.06; H76 7.98 3.54 16.82; H77 8.13 5.87 16.58; H78 7.11 6.48 15.25; H79 8.84 6.33 15.01; C80 1.00 1.51 15.79; C81 2.24 2.30 15.46; O82 3.15 1.64 14.85; C83 2.28 3.65 15.80; C84 3.37 4.53 15.63; C85 3.22 5.97 16.05; O86 4.50 4.23 15.12; H87 0.32 2.04 16.44; H88 0.48 1.27 14.84; H89 1.28 0.55 16.24; H90 1.40 4.06 16.28; H91 3.09 6.56 15.13; H92 4.13 6.31 16.53; H93 2.36 6.13 16.69", "the path's end": "Cu52 1.28 3.64 12.32; Cu55 5.01 1.45 12.10; Cu56 3.76 3.66 12.02; Cu59 7.55 1.43 12.25; Cu60 6.23 3.65 12.13; Cu61 7.54 5.85 12.10; Cu64 8.77 3.65 12.26; Cu65 4.74 2.93 14.06; C66 5.73 0.35 15.86; C67 6.56 1.32 15.06; O68 7.32 0.82 14.17; C69 6.45 2.71 15.36; C70 7.39 3.71 14.97; C71 7.19 5.10 15.50; O72 8.39 3.49 14.24; H73 5.03 0.85 16.52; H74 5.17 -0.29 15.17; H75 6.40 -0.28 16.44; H76 5.82 2.96 16.21; H77 6.38 5.19 16.22; H78 6.96 5.76 14.64; H79 8.13 5.47 15.93; C80 0.90 1.27 15.27; C81 1.99 2.21 14.82; O82 3.17 1.78 14.79; C83 1.61 3.58 14.55; C84 2.52 4.64 14.89; C85 1.93 5.94 15.34; O86 3.77 4.54 14.91; H87 -0.07 1.54 14.86; H88 1.16 0.25 14.99; H89 0.84 1.32 16.36; H90 0.56 3.80 14.74; H91 2.53 6.78 14.98; H92 1.95 5.96 16.44; H93 0.90 6.06 15.01"}, "notes_on_the_results": {"doubts": ["In saddle 1 the molecule comes within 2.4 Å of its periodic image, so the values are those of a crowded layer."]}, "run_times": ["search for the step's paths with the learned potential PET-MAD and D3(BJ) (93 atoms): 4,290 s on 16 vCPUs (AMD EPYC).", "first guesses at the step's saddles with the learned potential PET-MAD and D3(BJ) (93 atoms): 748 s on 16 vCPUs (AMD EPYC).", "searches for saddles and their ends with a learned potential, and not DFT, 3 runs (93 atoms): 15 to 375 s each on one shared H100.", "turning groups about their bonds, with no energies: 2 s on 4 vCPUs (AMD EPYC).", "relaxations with a learned potential, and not DFT, 2 runs (93 atoms): 37 to 120 s each on one shared H100.", "checks of the proposed structures with the learned potential PET-MAD and D3(BJ), 2 runs (93 atoms): 20 to 364 s each on 8 vCPUs (AMD EPYC).", "r²SCAN+rVV10 relaxation in our DFT code, with the learned potential PET-MAD choosing the steps (64 atoms): 107 s on 16 vCPUs (AMD EPYC).", "r²SCAN+rVV10 single point in our DFT code, with a search for lower electronic states (64 atoms): 825 s on 16 vCPUs (AMD EPYC).", "r²SCAN+rVV10 relaxation of a molecule in our DFT code, with the learned potential PET-MAD choosing the steps, 2 runs (29 atoms): 71 to 670 s each on 16 vCPUs (AMD EPYC).", "r²SCAN+rVV10 single point of a molecule in our DFT code, with a search for lower electronic states (29 atoms): 47 s on 16 vCPUs (AMD EPYC).", "r²SCAN+rVV10 search for saddles and their ends in our DFT code, with the learned potential PET-MAD choosing the steps (93 atoms): 8,554 s on 32 vCPUs (AMD EPYC).", "r²SCAN+rVV10 single point in our DFT code, with a search for lower electronic states, 14 runs (93 atoms): 282 to 1,004 s each on 32 vCPUs (AMD EPYC, AMD EPYC 9755, Intel Xeon).", "r²SCAN+rVV10 relaxation in our DFT code, with the learned potential PET-MAD choosing the steps, 8 runs (93 atoms): 349 to 1,438 s each on 32 vCPUs (AMD EPYC, Intel Xeon).", "search for the lowest product with the learned potential PET-MAD and D3(BJ) (93 atoms): 575 s on 16 vCPUs (AMD EPYC).", "rev-vdW-DF2 single point of a molecule in our DFT code, with a search for lower electronic states (29 atoms): 40 s on 16 vCPUs (AMD EPYC).", "RPBE single point of a molecule in our DFT code, with a search for lower electronic states (29 atoms): 27 s on 16 vCPUs (AMD EPYC).", "rev-vdW-DF2 single point in our DFT code, with a search for lower electronic states (64 atoms): 378 s on 16 vCPUs (AMD EPYC).", "RPBE single point in our DFT code, with a search for lower electronic states (64 atoms): 287 s on 16 vCPUs (AMD EPYC).", "rev-vdW-DF2 single points on 4 structures in our DFT code, with a search for lower electronic states (93 atoms): 2,198 s on 16 vCPUs (Intel Xeon).", "RPBE single points on 4 structures in our DFT code, with a search for lower electronic states (93 atoms): 2,081 s on 16 vCPUs (Intel Xeon).", "r²SCAN+rVV10 force constants by finite differences in our DFT code, 6 runs (29 to 93 atoms): 486 to 3,518 s each on 16 vCPUs (AMD EPYC, Intel Xeon)."]}